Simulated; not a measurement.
{"material": "amorphous In₇₂Ga₁₂Sn₉Zn₇ oxide", "nominal_atomic_percent": {"Ga": 4.78, "In": 28.69, "O": 60.16, "Sn": 3.59, "Zn": 2.79}, "how_its_cells_were_made": "The learned potential PET-MAD-S 1.6 cooled 6 melts of about 100 atoms (starting temperature 3200 to 3400 K) at 71 to 220 K/ps, with its pressure corrected to DFT's, to 45% of their starting temperature, and then to 300 K in a few ps. VASP, in r²SCAN+rVV10 without spin, then relaxed each glass's atoms and volume at 0 K. Springs kept the hot anions from pairing. So fast a quench leaves more disorder than a real glass has, and the composition may really crystallise or unmix.", "cell": "Number 5 of 6. One cell's values scatter about the glass's.", "atoms_in_the_cell": {"Ga": 4, "In": 28, "O": 59, "Sn": 4, "Zn": 3}, "structure": {"method": "A learned potential's quench, last relaxed in r²SCAN+rVV10 by our DFT code.", "cubic_cell_side_angstrom": 10.86, "positions_angstrom": {"Ga": [[8.04, 6.99, 2.36], [9.55, 9.2, 7.43], [2.86, 2.45, 2.47], [2.44, 5.64, 7.83]], "In": [[6.85, 0.22, 1.04], [3.2, 1.95, 5.53], [7.9, 4.09, 9.12], [2.16, 8.33, 6.31], [9.69, 9.57, 1.69], [3.3, 0.37, 10.82], [5.08, 7.26, 4.44], [10.29, 6.22, 7.78], [4.72, 3.83, 9.54], [8.08, 7.74, 9.99], [8.79, 4.61, 4.79], [9.86, 4.75, 1.49], [8.98, 1.72, 2.89], [0.28, 3.23, 7.19], [5.05, 7.95, 1.22], [3.97, 10.7, 2.95], [5.28, 4.64, 6.43], [4.74, 8.0, 8.59], [1.13, 0.21, 8.1], [6.02, 1.12, 8.6], [7.42, 7.07, 6.83], [1.32, 8.15, 10.11], [5.45, 9.99, 6.3], [8.69, 1.25, 6.46], [6.19, 1.82, 4.06], [6.3, 4.33, 1.75], [1.15, 3.62, 10.37], [0.55, 10.76, 5.02]], "O": [[0.4, 8.39, 1.17], [4.95, 10.21, 1.0], [0.85, 5.31, 0.72], [8.19, 2.51, 4.75], [10.78, 1.45, 6.25], [2.06, 6.58, 3.05], [4.13, 8.38, 6.15], [0.9, 4.85, 8.56], [10.49, 3.0, 2.46], [7.85, 8.74, 8.12], [2.25, 10.36, 1.74], [2.68, 7.35, 8.55], [2.22, 1.24, 3.77], [10.67, 5.53, 4.08], [9.61, 3.49, 10.52], [5.02, 10.05, 8.36], [9.12, 8.19, 3.29], [5.59, 6.41, 7.61], [1.81, 3.57, 5.75], [3.63, 4.31, 7.79], [2.92, 7.54, 0.69], [2.03, 2.03, 0.82], [6.19, 3.33, 8.05], [4.56, 1.83, 2.34], [7.94, 9.26, 0.67], [6.63, 8.51, 5.37], [5.91, 7.62, 10.26], [6.69, 0.79, 6.67], [0.56, 9.4, 6.92], [2.45, 0.3, 6.46], [4.38, 1.74, 9.72], [4.91, 3.03, 5.16], [3.85, 5.72, 5.08], [2.51, 4.14, 2.91], [4.76, 5.71, 1.88], [10.4, 7.87, 9.08], [1.44, 6.33, 6.34], [6.97, 5.54, 5.39], [8.33, 6.03, 8.62], [6.4, 7.62, 2.77], [8.77, 6.52, 0.75], [9.86, 0.68, 0.75], [1.14, 8.78, 4.33], [9.49, 7.5, 6.29], [7.46, 0.1, 3.12], [9.89, 10.75, 8.58], [0.68, 2.06, 9.05], [3.11, 4.47, 10.63], [6.44, 4.34, 10.6], [7.44, 1.16, 10.14], [7.09, 2.45, 2.14], [2.07, 10.06, 9.66], [4.83, 0.33, 4.73], [3.93, 8.58, 3.11], [9.68, 4.55, 6.64], [8.92, 2.48, 8.15], [8.08, 5.1, 2.79], [10.41, 0.11, 3.18], [9.17, 10.19, 5.74]], "Sn": [[2.78, 5.55, 1.43], [9.47, 1.46, 9.81], [1.96, 8.46, 2.44], [1.87, 5.2, 4.57]], "Zn": [[0.66, 1.1, 1.85], [7.98, 9.46, 4.36], [10.42, 7.42, 4.56]]}}, "density": {"method": "The volume that VASP's r²SCAN+rVV10 gave after the learned potential's quench.", "known_error": "It was 4% from the measured density (root mean square) in 45 oxide glasses and dense films.", "g_per_cm3": 6.62}, "thermal_conductivity": {"method": "Calculated by the harmonic theory of Allen and Feldman, in r²SCAN+rVV10 without spin, by our plane-wave PAW DFT code. That relaxed the cell's atoms again at its volume, to 0.003 eV/Å, and found its force constants by perturbation theory, at 500 eV and Γ. They were interpolated to 4×4×4 wavevectors, with the long-ranged forces of the Born charges. A mode's diffusivity sums its couplings to the others by the heat flux, and we gave that sum's delta function a Gaussian's standard deviation of 0.99 meV, which is four spacings of the lower half of the modes. The modes have Bose–Einstein statistics, and the structure is frozen at every temperature. Anharmonicity, the long free paths of sound waves, any electrons' heat and a film's interfaces are left out.", "known_error": "It usually reads low, and it failed its check on films. For about 55 bulk oxide glasses at room temperature, it gave a median 0.8 of the measured value, and 0.65 to 1.1 for eight in ten. About a quarter of those were measured as diffusivities, which we multiplied by our own heat capacities. For 19 oxide and nitride films the median was 0.8 too, but that range was 0.5 to 1.6, and it predicted the changes between one laboratory's films no better than assuming none. In–Zn and In–Ga–Zn oxides read 0.45 to 0.75, and no oxide of Hf or Zr could be checked. Other temperatures are nearly unchecked, and the cold values can be much lower still, as Si₃N₄'s was at 100 K.", "at_300_k_w_per_m_k": 0.771, "along_x_y_and_z_at_300_k_w_per_m_k": [0.771, 0.782, 0.76], "by_temperature_w_per_m_k": {"100 K": 0.448, "150 K": 0.58, "200 K": 0.669, "250 K": 0.73, "300 K": 0.771, "400 K": 0.82, "500 K": 0.847, "600 K": 0.862}}, "dielectric_response": {"method": "Perturbation theory in r²SCAN+rVV10 by our DFT code, on a shifted 2×2×2 mesh, with the ions' part from the harmonic modes at Γ. One soft mode can dominate that part in a cell.", "known_error": "These weren't themselves checked against measurements. In 356 oxide cells both constants were a median 2% above those of a method in VASP, whose static constant erred by about 25% against measured oxides. That one was 1.6 to 1.8 times too high for five of nine films with much La or Zr, and only 0.4 to 0.6 of the four highest measured constants, those of Nb₂O₅, SrTa₂O₆, LaLuO₃ and a bismuth borate.", "electronic_dielectric_constant": 4.41, "static_dielectric_constant": 16.1, "mean_born_charges_e": {"Ga": 2.94, "In": 3.25, "O": -2.13, "Sn": 4.1, "Zn": 2.23}}, "notes_on_the_results": {"remarks": ["2 of the 6 melts showed Bragg peaks at first, and ended amorphous only when cooled again, faster."]}, "run_times": ["r²SCAN+rVV10 relaxation, perturbation theory with a field and Allen–Feldman sums in our DFT code (98 atoms): 653 s on 16 vCPUs (AMD EPYC)."]}